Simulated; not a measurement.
{"material": "amorphous Si₄₁Ca₃₀Al₂₉ oxynitride with 29% N", "family": "silicate glasses and oxynitrides", "design": {"base": "Si", "second": "Ca", "second_percent": 30, "third": "Al", "third_percent": 29, "fourth": null, "fourth_percent": 0, "nitrogen": 29}, "nominal_atomic_percent": {"Al": 12.3, "Ca": 12.72, "N": 16.7, "O": 40.89, "Si": 17.39}, "method": "One cell of this glass, which learned potentials quenched from the melt and DFT then relaxed. One cell's values scatter about the glass's. Springs kept the hot anions from pairing. So fast a quench leaves more disorder than a real glass has, and the composition may really crystallise or unmix. VASP then calculated the cells in r²SCAN+rVV10 at one k-point, without spin. A cell counts as relaxed if no force is over 0.15 eV/Å. A learned potential proposes how the ions follow a strain or a field, and directions in which it slides are pinned. That can leave one cell's modulus a fifth too high. The moduli are Voigt's averages, an upper bound. Neighbours are counted within 1.32 times the cation's usual distance to its three nearest anions, and their means are over the cations. The mean bond length averages each kind of bond's median. The formation energy is from the elements' crystals and molecules, whose runs had their own cutoff and k-meshes, with no correction. The electrons' responses are plain r²SCAN's. The spectrum is of independent electrons on a finer mesh, with the empty bands raised by HSE06's shift. Tauc's line is fitted where α is 30,000 to 200,000 per cm, and no gap is given where it ends well below the cells' lowest transitions. The index is at 633 nm, from ε∞ in a finite field, with that spectrum's dispersion.", "check_against_measurements": {"summary": "Against measurements on dense films and bulk glasses of oxides and oxynitrides, this method's mean error, and its root-mean-square error in a change, were: density 1% low and 5% (45 cases); Young's modulus 18% low and 21% (29 cases); index 1% high and 3% (34 cases); dielectric constant κ 3% low and 37% (76 cases); Tauc gap 13% low and 23% (31 cases, and 1 with no value). Over amorphous materials of all sorts, they were 1% high and 2% for 50 bond lengths, and 1% high and 13% for 53 coordination numbers. No formation energy or thermal conductivity was compared.", "properties": {"density": {"bar": "met", "least_change_taken_as_resolved": "12%"}, "Young's modulus": {"bar": "missed, with an error in a change of 21% (23% among films), against a bar of 11% and 64% for predicting no change", "least_change_taken_as_resolved": "26%"}, "refractive index": {"bar": "missed, with an error in a change of 4.1% among films, against a bar of 3.5% and 19% for predicting no change", "least_change_taken_as_resolved": "7%"}, "dielectric constant κ": {"bar": "missed, with an error in a change of 37% (45% among films), against a bar of 15% and 90% for predicting no change", "least_change_taken_as_resolved": "57%"}, "Tauc gap": {"bar": "missed, with an error in a change of 23%, against a bar of 9% and 39% for predicting no change", "least_change_taken_as_resolved": "26%"}, "mean bond length": {"bar": "missed, with an error in a change of 2.7% among films, against a bar of 2% and 22% for predicting no change", "least_change_taken_as_resolved": "4%"}, "mean coordination number": {"bar": "missed, with an error in a change of 13% (15% among films), against a bar of 10% and 69% for predicting no change", "least_change_taken_as_resolved": "17%"}}}, "atoms_in_the_cell": {"Al": 12, "Ca": 12, "N": 16, "O": 40, "Si": 17}, "density_g_per_cm3": 2.79, "youngs_modulus_gpa": 114.566, "mean_coordination": 4.537, "mean_bond_length_angstrom": 1.982, "formation_energy_ev_per_atom": -2.594, "static_dielectric_constant": 8.263, "refractive_index": 1.737, "tauc_gap_ev": 4.648, "bulk_modulus_gpa": 75.31, "shear_modulus_gpa": 45.957, "electronic_dielectric_constant": 2.95, "hse06_gap_between_levels_at_gamma_ev": 3.925, "failures": [], "structure_from_the_learned_potential": {"cubic_cell_side_angstrom": 10.862, "positions_angstrom": {"Al": [[4.704, 0.359, 10.105], [8.28, 9.948, 2.8], [0.913, 7.982, 2.221], [0.536, 6.247, 6.185], [3.561, 3.652, 4.014], [3.64, 7.301, 2.848], [3.136, 6.838, 10.854], [7.543, 3.846, 2.148], [2.126, 8.244, 8.294], [9.13, 1.787, 3.721], [0.537, 10.588, 2.817], [7.237, 1.203, 1.151]], "Ca": [[7.436, 7.505, 6.374], [10.068, 8.693, 8.304], [4.338, 5.523, 8.492], [2.126, 0.668, 8.304], [7.557, 5.65, 9.844], [10.081, 3.069, 6.429], [7.831, 0.41, 6.867], [0.555, 5.189, 8.935], [5.983, 8.354, 0.85], [3.858, 1.032, 2.15], [6.449, 2.761, 4.728], [9.024, 6.224, 2.994]], "N": [[5.056, 6.218, 2.297], [2.221, 6.76, 1.803], [5.8, 3.636, 9.069], [4.501, 7.103, 6.75], [7.764, 10.297, 1.068], [3.391, 4.887, 0.43], [9.245, 8.986, 6.079], [4.595, 5.073, 4.766], [7.712, 2.128, 2.636], [7.826, 2.356, 10.601], [2.09, 3.904, 2.83], [1.339, 9.52, 9.371], [5.496, 1.508, 0.419], [8.014, 10.084, 9.001], [7.22, 4.912, 3.601], [2.216, 5.321, 6.284]], "O": [[3.007, 7.239, 4.454], [10.209, 3.32, 10.03], [2.495, 6.731, 9.232], [3.053, 0.215, 10.84], [8.5, 1.824, 5.317], [4.7, 2.563, 3.338], [5.484, 9.627, 9.829], [6.179, 7.433, 4.336], [0.525, 9.025, 3.719], [0.891, 7.615, 7.237], [4.568, 8.873, 2.716], [0.737, 4.842, 0.613], [1.325, 2.922, 7.561], [5.162, 6.455, 10.54], [9.802, 0.662, 10.377], [0.063, 2.541, 1.592], [4.652, 9.493, 5.228], [6.229, 4.208, 0.801], [3.279, 9.408, 7.517], [9.064, 4.482, 1.38], [7.939, 7.09, 0.782], [6.75, 10.011, 3.696], [4.312, 1.267, 8.644], [1.602, 1.104, 3.01], [9.143, 1.911, 8.09], [10.438, 7.172, 1.51], [7.058, 7.531, 8.701], [6.026, 1.974, 6.786], [9.718, 0.174, 3.121], [3.87, 3.543, 7.408], [8.934, 8.436, 3.411], [6.031, 9.357, 7.267], [10.239, 5.225, 7.007], [3.329, 8.559, 0.232], [2.627, 2.787, 5.244], [9.716, 8.949, 10.697], [9.738, 6.515, 9.804], [10.545, 6.86, 4.708], [10.626, 2.76, 4.078], [1.253, 9.628, 1.421]], "Si": [[0.962, 2.642, 2.99], [4.531, 8.786, 6.704], [5.821, 5.796, 3.775], [5.098, 2.555, 7.932], [6.221, 2.848, 10.467], [6.667, 9.123, 8.796], [8.739, 10.256, 10.518], [9.182, 2.024, 9.667], [3.574, 6.215, 5.598], [2.425, 3.628, 6.598], [9.999, 8.45, 4.707], [5.569, 8.979, 4.01], [9.441, 7.407, 0.259], [10.371, 3.776, 0.727], [4.953, 5.318, 0.879], [2.163, 9.677, 10.803], [2.107, 5.005, 1.542]]}}, "structure_relaxed_by_dft": {"cubic_cell_side_angstrom": 10.851, "positions_angstrom": {"Al": [[4.69, 0.358, 10.092], [8.274, 9.944, 2.803], [0.912, 7.966, 2.238], [0.533, 6.249, 6.177], [3.55, 3.648, 4.014], [3.644, 7.305, 2.838], [3.133, 6.825, 10.838], [7.539, 3.845, 2.154], [2.126, 8.238, 8.29], [9.123, 1.783, 3.712], [0.547, 10.579, 2.81], [7.224, 1.196, 1.151]], "Ca": [[7.428, 7.502, 6.36], [10.052, 8.671, 8.304], [4.341, 5.522, 8.479], [2.112, 0.662, 8.308], [7.539, 5.651, 9.834], [10.062, 3.068, 6.422], [7.842, 0.407, 6.858], [0.56, 5.17, 8.915], [5.981, 8.331, 0.839], [3.861, 1.025, 2.148], [6.436, 2.729, 4.712], [9.011, 6.221, 3.015]], "N": [[5.065, 6.222, 2.287], [2.225, 6.752, 1.797], [5.78, 3.632, 9.064], [4.491, 7.102, 6.743], [7.753, 10.281, 1.067], [3.392, 4.874, 0.426], [9.239, 8.992, 6.083], [4.581, 5.069, 4.758], [7.704, 2.125, 2.634], [7.814, 2.342, 10.585], [2.086, 3.911, 2.83], [1.327, 9.497, 9.368], [5.479, 1.509, 0.423], [8.014, 10.067, 8.995], [7.213, 4.902, 3.612], [2.205, 5.318, 6.276]], "O": [[3.003, 7.237, 4.442], [10.187, 3.325, 10.016], [2.494, 6.719, 9.216], [3.043, 0.21, 10.826], [8.493, 1.815, 5.308], [4.685, 2.561, 3.329], [5.478, 9.621, 9.817], [6.165, 7.433, 4.331], [0.525, 9.027, 3.727], [0.897, 7.613, 7.223], [4.569, 8.877, 2.706], [0.744, 4.841, 0.596], [1.314, 2.931, 7.564], [5.165, 6.442, 10.521], [9.802, 0.658, 10.369], [0.074, 2.541, 1.581], [4.639, 9.489, 5.222], [6.235, 4.203, 0.804], [3.272, 9.409, 7.513], [9.059, 4.478, 1.392], [7.928, 7.075, 0.786], [6.751, 10.019, 3.708], [4.296, 1.268, 8.634], [1.608, 1.106, 3.012], [9.14, 1.902, 8.078], [10.427, 7.156, 1.528], [7.05, 7.524, 8.686], [6.029, 1.968, 6.783], [9.716, 0.178, 3.114], [3.868, 3.545, 7.384], [8.92, 8.433, 3.418], [6.028, 9.349, 7.254], [10.221, 5.222, 6.99], [3.338, 8.545, 0.226], [2.604, 2.783, 5.235], [9.708, 8.931, 10.695], [9.728, 6.498, 9.796], [10.54, 6.859, 4.699], [10.61, 2.763, 4.072], [1.261, 9.607, 1.429]], "Si": [[0.964, 2.644, 2.986], [4.524, 8.786, 6.699], [5.814, 5.788, 3.772], [5.086, 2.552, 7.923], [6.212, 2.842, 10.459], [6.662, 9.119, 8.784], [8.736, 10.241, 10.513], [9.174, 2.018, 9.66], [3.564, 6.212, 5.593], [2.414, 3.629, 6.59], [9.996, 8.453, 4.709], [5.566, 8.984, 4.006], [9.438, 7.388, 0.268], [10.363, 3.782, 0.724], [4.953, 5.307, 0.878], [2.16, 9.656, 10.795], [2.108, 5.004, 1.535]]}}, "run_times": ["melt and quench on the learned potential PET-MAD-S 1.6 (with VASP's single points, to correct its pressure), 6 runs (97 to 101 atoms): 6,292 to 8,273 s each on 4 vCPUs (AMD EPYC).", "r²SCAN+rVV10 relaxation in VASP, 6 runs (97 to 101 atoms): 165 to 512 s each on 16 vCPUs (AMD EPYC, Intel Xeon).", "r²SCAN response to a field in VASP, 4 runs (97 to 101 atoms): 921 to 1,752 s each on 16 vCPUs (AMD EPYC, Intel Xeon).", "r²SCAN+rVV10 force constants in VASP, 4 runs (97 to 101 atoms): 494 to 1,217 s each on 16 vCPUs (AMD EPYC, Intel Xeon).", "r²SCAN+rVV10 elastic constants in VASP, 6 runs (97 to 101 atoms): 445 to 934 s each on 16 vCPUs (AMD EPYC, Intel Xeon).", "HSE06 levels in VASP, 4 runs (97 to 101 atoms): 94 to 353 s each on 16 vCPUs (AMD EPYC, Intel Xeon).", "r²SCAN optical spectrum in VASP, 4 runs (97 to 101 atoms): 410 to 772 s each on 16 vCPUs (AMD EPYC)."]}